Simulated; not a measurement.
{"formula": "TeSe2", "space_group": "R-3m", "property": "a calculation that gave no result", "of": {"calculation": "band gap's change with temperature"}, "method": {"name": "the non-adiabatic theory of Allen, Heine and Cardona, with r²SCAN's electrons and harmonic phonons from displaced atoms in a supercell", "program": "VASP 6.6.1, and our DFT code for the ground state and the response to a field"}, "notes": ["The remaining notes are on the crystal's structure and ground state.", "The ground state's two gaps alone don't show whether spin–orbit coupling has inverted the bands.", "With spin–orbit coupling a gap in r²SCAN+rVV10 is usually too narrow, unless the bands are inverted, so it needn't be nearer the real one than the gap without."], "caution": "Some of these results are doubtful; see the notes after them.", "structure": {"cell": {"a": 3.937, "c": 18.792}, "sites": [["Te", "3a", 0, 0, 0], ["Se", "6c", 0, 0, 0.2448]], "relaxed_in": "r²SCAN+rVV10", "starting_structure": "a calculated one from the Alexandria database"}, "ground_state": {"method": "r²SCAN+rVV10", "program": "our DFT code", "energy_above_hull_meV_per_atom": 19, "magnetic_order": "none"}, "notes_on_the_results": {"notes": ["In r²SCAN it has an imaginary phonon, of 3i meV, away from Γ, so there are no harmonic vibrations to average over. So soft a mode depends on the functional and the meshes, and needn't mean that the crystal distorts. That phonon's wave vector is (0.333, 0.333, 0), in the reciprocal axes of the cell that is given.", "The vibrations are calculated without rVV10, in the cell that was relaxed with it, so this may come from the calculation and not from the crystal.", "The gap is narrower than any on which the supercell's one wave vector has been tested, so that may screen the vibrations wrongly.", "The remaining notes are on the crystal's structure and ground state.", "The crystal lies 19 meV per atom above another structure of this formula, one from the Materials Project in space group C2, whose strongest bonds, judged by their lengths, form chains.", "In r²SCAN+rVV10, a gap as narrow as this crystal's is often half the real one, or less."]}, "run_times": {"this_calculation": ["Our DFT code, r²SCAN single point (3 atoms, 500 k-points): 8 s on 4 vCPUs (AMD EPYC).", "Our DFT code, r²SCAN DFPT permittivity and Born charges with their ground state (3 atoms, 500 k-points, further k-points of its own for the field's response): 67 s on 4 vCPUs (AMD EPYC).", "The learned potential PET-OMAD, relaxation, and quasi-harmonic phonons in supercells (3-atom unit cell): 23 s on 4 vCPUs (Intel Xeon).", "The learned potential PET-MAD, relaxation, and quasi-harmonic phonons in supercells (3-atom unit cell): 26 s on 4 vCPUs (Intel Xeon)."]}}